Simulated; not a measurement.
{"formula": "NaLa2AgSe4", "space_group": "P2/m", "property": "refractive index and optical absorption", "method": {"name": "r²SCAN+rVV10 by independent particles, moved to HSE06's gap, without excitons, local fields, phonons or spin–orbit coupling", "program": "dft", "known_error": "In our tests on 54 crystals with direct gaps over 1.2 eV, it missed the refractive index measured below the gap by 3% on average, while Abbe numbers were about a quarter too high, and absorption near the edge was often only half the measured."}, "notes": ["r²SCAN+rVV10 misplaces the f levels of La, so the transitions from or to them are unreliable.", "The onsets share the error of HSE06's gap. In our tests on 80 compounds of Cu or Ag, HSE06 missed the measured gap by 0.35 eV on average, and was usually too narrow.", "Coordinates of k are in the reciprocal axes of the conventional cell.", "The remaining notes are on the crystal's structure and ground state.", "r²SCAN+rVV10 puts Cu's and Ag's filled d levels too high, so such a compound's gap is typically 0.6 to 1.1 eV too narrow, and can close."], "caution": "Some of these results are doubtful; see the notes after them.", "structure": {"cell": {"a": 6.992, "b": 4.355, "c": 7.549, "beta": 111.56}, "sites": [["Na", "1a", 0, 0, 0], ["Ag", "1f", 0, 0.5, 0.5], ["La", "1e", 0.5, 0.5, 0], ["La", "1g", 0.5, 0, 0.5], ["Se", "2m", 0.245, 0, 0.7455], ["Se", "2n", 0.2503, 0.5, 0.2492]], "relaxed_in": "r²SCAN+rVV10", "starting_structure": "a calculated one from the Alexandria database"}, "values": {"refractive_index_at_long_wavelengths": 2.56, "electronic_permittivity": 6.54, "refractive_index_at_589_nm": 2.78, "refractive_index_at_589_nm_by_polarisation": {"perpendicular to the bc plane": 2.67, "along c": 2.82, "along b": 2.83}, "birefringence_at_long_wavelengths": 0.127, "birefringence_at_589_nm": 0.162, "abbe_number": null, "onset_of_direct_absorption_at_1_per_μm_eV": 2.9, "onset_above_band_gap_eV": 0.46, "onset_of_direct_absorption_at_10_per_μm_eV": 3.17, "direct_absorption_at_589_nm_per_μm": 0, "efficiency_of_an_ideal_solar_cell_0.5_μm_thick_by_direct_absorption_percent": 4.9}, "ground_state": {"method": "r²SCAN+rVV10", "program": "dft", "energy_above_hull_meV_per_atom": 56, "magnetic_order": "none"}, "notes_on_the_results": {"notes": ["Every transition is moved up by 0.43 eV, which makes the least direct gap 2.78 eV, as in HSE06. The band gap in HSE06 is 2.45 eV, and without phonons nothing is absorbed between the two.", "The transition across r²SCAN+rVV10's least direct gap, at a point near k = (0.09, 0.04, −0.28), is weak: its Kane energy 2|p|²/m is 0.05 eV, as a mean over polarisations. The first transition at that point whose mean Kane energy is 1 eV or more lies 0.90 eV higher.", "The polarisations' onsets lie close together: their spread, from where one reaches 1 per μm to where all do, is 0.07 eV.", "Up to 10 eV, the mean ε₂, smoothed by 0.1 eV, has peaks of 10 at 4.1 eV and 10 at 6.4 eV.", "The mean index rises by 0.2167 from 656 to 486 nm, for an Abbe number of 8.2, which doesn't count, since with phonons the crystal would absorb some of that light across its indirect gap.", "Sunlight (AM1.5G) offers 6.9 mA/cm² above the band gap of 2.45 eV, of which a film 500 nm thick on a mirror, with no reflection at its front, absorbs 2.5 by direct transitions. With only the radiative loss of a perfect absorber with that gap, a film's efficiency would be 4.9%. With so indirect a gap a real film also absorbs with a phonon's help, as silicon does, and could be far more efficient."]}, "run_times": {"this_property": ["HSE06 single point with band energies (8 atoms, 48 k-points, bands at 9 k-points): 35 s on 16 vCPUs (Intel Xeon).", "r²SCAN+rVV10 single point with independent-particle optics (8 atoms, 80 k-points, 120 bands, k·p interpolation between the k-points): 84 s on 4 vCPUs (Intel Xeon).", "r²SCAN+rVV10 single point with independent-particle optics (8 atoms, 80 k-points, 1 k-point for the optics, 39 empty bands): 29 s on 4 vCPUs (Intel Xeon).", "Together these used 17 vCPU-minutes."]}}